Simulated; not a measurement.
{"formula": "TlAgTe", "space_group": "Pnma", "property": "point defect", "of": {"defect": "Sr on Ag's site"}, "method": {"name": "HSE06 supercell at one k-point, with the atoms held where r²SCAN+rVV10 left them after a search in PBEsol, and corrected for its size", "program": "VASP 6.6.1, with our DFT code for the band gap and the permittivities, and pydefect 0.10.1 for the correction"}, "notes": ["Charges from +1 to −1 were calculated, in a supercell of 48 atoms whose images lie 11.7 Å apart. There, at one mean-value k-point, away from Γ, VASP relaxed ten defect structures with PBEsol, and then, with r²SCAN+rVV10, the best at each charge that the defect held. A relaxation stops, often at its first step in the second functional, once it is predicted to gain under 4 meV more in the first or 8 meV in the second, and that gain is counted. One that runs out of steps may have up to 50 meV left. The size correction (after Kumagai and Oba) uses a static permittivity of 30 to 44 by axis.", "Only the nearest neighbours are listed, so longer bonds may be left out.", "A shallow level's depth isn't the hybrid's own, since the model takes its mass and permittivity from the study in r²SCAN.", "The remaining notes are on the crystal's structure and ground state.", "r²SCAN+rVV10 puts Cu's and Ag's filled d levels too high, so such a compound's gap is typically 0.6 to 1.1 eV too narrow, and can close.", "With spin–orbit coupling a gap in r²SCAN+rVV10 is usually too narrow, so it needn't be nearer the real one than the gap without."], "caution": "Some of these results are doubtful; see the notes after them.", "structure": {"cell": {"a": 8.696, "b": 4.885, "c": 7.823}, "sites": [["Tl", "4c", 0.0144, 0.25, 0.1761], ["Ag", "4c", 0.335, 0.25, 0.916], ["Te", "4c", 0.1842, 0.25, 0.6013]], "relaxed_in": "r²SCAN+rVV10", "starting_structure": "a measured one from the Crystallography Open Database"}, "values": {"host_band_gap_eV": 1.08, "stable_charges": [1, 0], "transition_levels": [{"charges": "+1/0", "above_valence_band_eV": 1.08, "below_conduction_band_eV": 0.0, "kind": "shallow donor"}]}, "ground_state": {"method": "r²SCAN+rVV10", "program": "our DFT code", "energy_above_hull_meV_per_atom": 0, "magnetic_order": "none"}, "repeats": [{"of": "the study of a defect in HSE06", "report": ["Our DFT code repeated one HSE06 run for each charge that counts, on the structure that was picked from VASP's runs, with its own PAW files. Counting from the valence-band top, it has (+1/0) shallow, under 0.01 eV from the conduction-band bottom by a hydrogen-like model (shallow, under 0.01 eV from the conduction-band bottom by a hydrogen-like model). VASP's values are in brackets. Any hydrogen-like estimate comes from our DFT code's own mass. The gap, the step from the supercell's k-point to the true valence-band top and the permittivity weren't repeated. Our DFT code's orbitals weren't examined, so VASP's runs decide which states count. A shallow level is a hydrogen-like estimate, and the search for a deeper state wasn't repeated.", "VASP finds no acceptor level, and the states that our DFT code repeated give none.", "The repeat doesn't remove any doubt that the notes give."], "run_times": {"this_calculation": ["Our DFT code, HSE06 single point, 2 runs (48 atoms, 1 k-point): 49 s (charged cell) and 90 s on 16 vCPUs.", "pydefect, finite-size charge corrections: 2 s on 4 vCPUs (AMD EPYC).", "Our DFT code, r²SCAN+rVV10 single point with band energies (12 atoms, 72 k-points, bands at 26 k-points): 12 s on 16 vCPUs (Intel Xeon).", "Together these used 40 vCPU-minutes."]}}], "notes_on_the_results": {"notes": ["VASP then ran HSE06 on two of the defect's structures and on the perfect cell, with the atoms held. Those are the states that were stable in r²SCAN or might become so, and the hybrid hasn't tested any other charge. The valence-band top is the perfect cell's highest level, moved by r²SCAN's step from its k-point to the true top, and the gap of 1.1 eV is HSE06's by our DFT code. These values leave out spin–orbit coupling, which narrows the ground state's gap by 0.25 eV.", "As the Fermi level rises through the gap, the defect's charge goes from +1 to 0. (+1/0) is shallow: no deeper state of its electron was found, and a hydrogen-like model with a calculated band mass of 0.27 free-electron masses binds it by under 0.01 eV. No negative state was found to be stable in the gap.", "Counting from the valence-band top, the study from r²SCAN+rVV10's energies, in the same gap, has (+1/0) shallow, under 0.01 eV from the conduction-band bottom by a hydrogen-like model.", "At a charge of +1, it has 4 Te at 3.06 to 3.13 Å, 4 Tl at 3.51 to 3.72 Å and 1 Ag at 3.57 Å, where Ag had 4 Te at 2.79 to 3.04 Å and 4 Tl at 3.35 to 3.55 Å.", "In HSE06 some of the charge is in a band at a charge of 0, so that state is left out.", "At a charge of −1 the extra electrons spread widely from each of the search's usual starting structures that settled in PBEsol, whose conduction band lies too low. So four distorted starting structures were relaxed again at a k-point where that band lies 0.21 eV higher. None gave a settled structure with those electrons localised in the gap. A DX centre isn't ruled out.", "These further numbers aren't settled. A state at a charge of 0 isn't counted, since some of the charge is in a band. If it is counted, then by HSE06's own states, at +1 and 0, (+1/0) lies 0.30 eV inside the conduction band. The energy of so spread an electron depends on the cell. At its one k-point, the perfect crystal's lowest empty level lies 0.63 eV above the conduction-band bottom, and the electron gains up to 0.10 eV by exchange with itself."], "on_the_method": {"known_error": "Twenty donors' levels were 0.13 eV from measured ones on average, but the eight deeper than 0.1 eV were 0.3 off and the worst 1.2."}}, "run_times": {"this_property": ["Our DFT code, r²SCAN single point, 2 runs (12 atoms): 9 s (45 k-points) and 13 s (128 k-points) on 4 vCPUs (Intel Xeon 6975P-C).", "Our DFT code, r²SCAN single point with band energies, 5 runs (12 atoms, 72 k-points): from 12 s (bands at 10 k-points) to 38 s (bands at 87 k-points) on 4 vCPUs, summing to 1.9 min.", "Our DFT code, HSE06 single point with band energies (12 atoms, 54 k-points, bands at 8 k-points): 5.2 min on 16 vCPUs (AMD EPYC).", "Our DFT code, HSE06 single point (12 atoms, 54 k-points): 2.1 min on 16 vCPUs (AMD EPYC).", "Our DFT code, r²SCAN single point with band energies (12 atoms, 72 k-points, bands at 4 k-points): 17 s on 4 vCPUs (AMD EPYC).", "Our DFT code, r²SCAN DFPT Γ-point phonons, permittivity and Born charges with their ground state (12 atoms, 72 k-points, 270-point k-mesh for the density and further k-points of its own for the field's response): 3.3 min on 16 vCPUs (AMD EPYC).", "pydefect, finite-size charge corrections, 10 runs: 2 to 3 s each on 4 vCPUs (AMD EPYC), summing to 23 s.", "Its runs, timed or not, include those on the perfect crystal, and the semilocal search for the defect's structures."]}}